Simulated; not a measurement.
{"material": "In₀.₅Al₀.₃₁₂₅Ga₀.₁₈₇₅As/Zn₀.₈₁₂₅Cd₀.₁₈₇₅S₀.₄₃₇₅Te₀.₅₆₂₅ on InP(110)", "family": "junctions between semiconductors of different families", "design": {"substrate": "InP", "face": "110", "first": "In0.5Al0.3125Ga0.1875As", "second": "Zn0.8125Cd0.1875S0.4375Te0.5625"}, "junction": "In₀.₅Al₀.₃₁₂₅Ga₀.₁₈₇₅As/Zn₀.₈₁₂₅Cd₀.₁₈₇₅S₀.₄₃₇₅Te₀.₅₆₂₅ on InP(110)", "substrate": "InP", "face": "110", "method": "VASP. Each layer is strained to the substrate's lattice and relaxed in r²SCAN+rVV10. Its band edges are HSE06's, plus the shift that spin–orbit coupling gives the valence edge in r²SCAN. A superlattice of the two, relaxed in r²SCAN, lines them up. An alloy's conduction edge is the centre of its lowest unfolded valley. Its valence edge comes from the centre of its cell's three top levels, split again by the standard three-band formula, with its parents' calculated splitting under this strain and the cell's own strength of spin–orbit coupling.", "check_against_measurements": {"summary": "Against 14 measured junctions between families, the barrier for holes missed by 0.38 eV on average and by up to 0.75. Ten have germanium or its tin alloy as one side, six of them from one laboratory, and all ten steps came out too large in size. Only two join a III–V to a II–VI, and both came out about 0.2 eV too small. The other two, with silicon and copper chloride, came out 0.6 eV too small, and silicon-rich layers were left out of these rules after that was seen. Ten were measured on (001), where the offset depends on the interface's make-up, and all were calculated on (110). Barriers for electrons missed by 0.34 on average, their changes were no better than predicting none, and the gaps weren't scored.", "properties": {"barrier for holes": {"bar": "missed, with values 0.38 eV off on average against a bar of 0.34, though its error in a change is 0.17 where predicting no change has 0.49", "least_change_taken_as_resolved": "0.65 eV"}}, "failed": {"barrier for electrons": "an error in a change of 0.34 eV, against a bar of 0.17 and 0.33 for predicting no change"}}, "limits": "The atoms are at rest and the interfaces abrupt. Each layer is taken as coherent and uniform, whether or not it could be grown so. This method's gaps are mostly too small, by up to about 0.3 eV in cubic III–V compounds, 0.5 in cubic II–VI ones and 0.9 in ZnO, so it can close a narrow gap that is really open. Real interfaces between families mix and dope each other, which is left out. Against the centre of the top levels in cells of 256 atoms, in r²SCAN without spin–orbit coupling, an alloy's valence edge was mostly within 0.04 eV, but up to 0.12 too low in alloys of very unlike anions, whose highest, partly localised level lay up to 0.18 above it. The small cell also mixes the valleys, so the conduction edge can lie 0.3 eV above the cell's lowest level, and is then uncertain by about 0.1.", "definition": "A barrier is the step in energy that a carrier meets in passing from the first layer into the second, as the mean of the superlattice's two interfaces. For electrons it is the second layer's conduction edge less the first's, and for holes the first layer's valence edge less the second's.", "barriers_eV": {"HSE06": {"electrons": 0.395, "holes": 0.343}, "HSE06 with spin–orbit coupling": {"electrons": 0.395, "holes": 0.264}}, "alignment_as_calculated": "of type I, with both carriers in the first layer, though its smaller barrier is near enough to zero for the method's error to change the type", "first_layer": {"material": "In0.5Al0.3125Ga0.1875As", "cell": "one special quasirandom structure of 32 atoms", "unstrained_a_by_Vegards_law_A": 5.873, "mean_strain_in_plane_percent": 0.2, "strain_along_growth_axis_percent": -0.27, "mean_tensile_stress_in_plane_GPa": 0.4, "mean_bond_lengths_A": {"Al–As": 2.468, "Ga–As": 2.473, "In–As": 2.624}, "band_gap_eV": {"HSE06": 1.202, "HSE06 with spin–orbit coupling": 1.105}, "HSE06_valleys_above_conduction_edge_eV": {"Γ": [0.0], "L": [0.69, 0.7, 0.74, 0.71], "X": [0.91, 0.91, 0.8], "Δ": [0.98, 0.98, 0.89]}, "splitting_of_top_two_valence_bands_from_its_parents_under_this_strain_eV": 0.015, "small_cells_own_highest_level_above_the_valence_edge_eV": 0.03, "structure_before_relaxing": {"cell_A": [[8.323, 0.0, 0.0], [0.0, 11.77, 0.0], [0.0, 0.0, 8.296]], "symbols": ["In", "As", "Al", "As", "Al", "As", "In", "As", "In", "As", "In", "As", "In", "As", "In", "As", "Al", "As", "Ga", "As", "Al", "As", "Ga", "As", "In", "As", "Ga", "As", "Al", "As", "In", "As"], "positions_A": [[0.0, 0.0, 1.037], [0.0, 1.471, 3.111], [2.081, 2.942, 3.111], [2.081, 4.414, 1.037], [0.0, 0.0, 5.185], [0.0, 1.471, 7.259], [2.081, 2.942, 7.259], [2.081, 4.414, 5.185], [0.0, 5.885, 1.037], [0.0, 7.356, 3.111], [2.081, 8.828, 3.111], [2.081, 10.299, 1.037], [0.0, 5.885, 5.185], [0.0, 7.356, 7.259], [2.081, 8.828, 7.259], [2.081, 10.299, 5.185], [4.161, 0.0, 1.037], [4.161, 1.471, 3.111], [6.242, 2.942, 3.111], [6.242, 4.414, 1.037], [4.161, 0.0, 5.185], [4.161, 1.471, 7.259], [6.242, 2.942, 7.259], [6.242, 4.414, 5.185], [4.161, 5.885, 1.037], [4.161, 7.356, 3.111], [6.242, 8.828, 3.111], [6.242, 10.299, 1.037], [4.161, 5.885, 5.185], [4.161, 7.356, 7.259], [6.242, 8.828, 7.259], [6.242, 10.299, 5.185]]}, "structure_after_relaxing": {"cell_A": [[8.323, 0.0, 0.0], [0.0, 11.77, 0.0], [0.0, 0.0, 8.283]], "symbols": ["In", "As", "Al", "As", "Al", "As", "In", "As", "In", "As", "In", "As", "In", "As", "In", "As", "Al", "As", "Ga", "As", "Al", "As", "Ga", "As", "In", "As", "Ga", "As", "Al", "As", "In", "As"], "positions_A": [[-0.038, 0.049, 1.073], [0.001, 1.58, 3.217], [2.112, 2.899, 3.137], [2.078, 4.301, 1.14], [-0.037, 0.056, 5.142], [-0.105, 1.468, 7.143], [2.116, 2.888, 7.21], [2.189, 4.415, 5.062], [-0.039, 5.83, 1.074], [-0.105, 7.474, 3.109], [2.116, 8.883, 3.143], [2.189, 10.42, 1.033], [-0.035, 5.83, 5.142], [0.005, 7.359, 7.25], [2.121, 8.879, 7.209], [2.079, 10.535, 5.177], [4.198, 0.043, 1.071], [4.158, 1.47, 3.109], [6.208, 2.885, 3.136], [6.239, 4.194, 1.031], [4.193, 0.049, 5.144], [4.271, 1.357, 7.248], [6.208, 2.875, 7.212], [6.135, 4.306, 5.175], [4.196, 5.83, 1.071], [4.27, 7.358, 3.217], [6.207, 8.879, 3.143], [6.132, 10.302, 1.141], [4.196, 5.831, 5.145], [4.165, 7.242, 7.142], [6.208, 8.875, 7.214], [6.239, 10.416, 5.072]]}}, "second_layer": {"material": "Zn0.8125Cd0.1875S0.4375Te0.5625", "cell": "one special quasirandom structure of 32 atoms", "unstrained_a_by_Vegards_law_A": 5.861, "mean_strain_in_plane_percent": 0.41, "strain_along_growth_axis_percent": -0.28, "mean_tensile_stress_in_plane_GPa": 0.6, "mean_bond_lengths_A": {"Cd–S": 2.545, "Cd–Te": 2.773, "Zn–S": 2.392, "Zn–Te": 2.625}, "band_gap_eV": {"HSE06": 1.94, "HSE06 with spin–orbit coupling": 1.764}, "HSE06_valleys_above_conduction_edge_eV": {"Γ": [0.0], "L": [1.05, 1.03, 1.06, 1.02], "X": [1.31, 1.31, 1.23], "Δ": [1.4, 1.4, 1.3]}, "splitting_of_top_two_valence_bands_from_its_parents_under_this_strain_eV": 0.028, "small_cells_own_highest_level_above_the_valence_edge_eV": 0.101, "structure_before_relaxing": {"cell_A": [[8.323, 0.0, 0.0], [0.0, 11.77, 0.0], [0.0, 0.0, 8.268]], "symbols": ["Zn", "S", "Zn", "Te", "Zn", "S", "Zn", "Te", "Zn", "S", "Zn", "S", "Zn", "Te", "Zn", "Te", "Zn", "S", "Zn", "S", "Zn", "Te", "Cd", "Te", "Zn", "Te", "Cd", "S", "Zn", "Te", "Cd", "Te"], "positions_A": [[0.0, 0.0, 1.034], [0.0, 1.471, 3.101], [2.081, 2.942, 3.101], [2.081, 4.414, 1.034], [0.0, 0.0, 5.168], [0.0, 1.471, 7.235], [2.081, 2.942, 7.235], [2.081, 4.414, 5.168], [0.0, 5.885, 1.034], [0.0, 7.356, 3.101], [2.081, 8.828, 3.101], [2.081, 10.299, 1.034], [0.0, 5.885, 5.168], [0.0, 7.356, 7.235], [2.081, 8.828, 7.235], [2.081, 10.299, 5.168], [4.161, 0.0, 1.034], [4.161, 1.471, 3.101], [6.242, 2.942, 3.101], [6.242, 4.414, 1.034], [4.161, 0.0, 5.168], [4.161, 1.471, 7.235], [6.242, 2.942, 7.235], [6.242, 4.414, 5.168], [4.161, 5.885, 1.034], [4.161, 7.356, 3.101], [6.242, 8.828, 3.101], [6.242, 10.299, 1.034], [4.161, 5.885, 5.168], [4.161, 7.356, 7.235], [6.242, 8.828, 7.235], [6.242, 10.299, 5.168]]}, "structure_after_relaxing": {"cell_A": [[8.323, 0.0, 0.0], [0.0, 11.77, 0.0], [0.0, 0.0, 8.265]], "symbols": ["Zn", "S", "Zn", "Te", "Zn", "S", "Zn", "Te", "Zn", "S", "Zn", "S", "Zn", "Te", "Zn", "Te", "Zn", "S", "Zn", "S", "Zn", "Te", "Cd", "Te", "Zn", "Te", "Cd", "S", "Zn", "Te", "Cd", "Te"], "positions_A": [[0.036, 0.045, 1.068], [-0.001, 1.45, 3.025], [2.073, 2.639, 3.059], [2.043, 4.298, 1.078], [0.061, 0.295, 5.137], [0.08, 1.333, 7.302], [1.884, 2.783, 7.267], [2.016, 4.267, 5.123], [-0.096, 5.815, 1.219], [0.111, 7.324, 3.014], [1.924, 8.851, 2.902], [2.028, 10.388, 1.102], [0.048, 6.013, 4.965], [0.047, 7.312, 7.294], [2.054, 9.005, 7.439], [2.037, 10.337, 5.108], [4.124, -0.098, 1.191], [4.167, 1.462, 2.989], [6.268, 2.764, 2.96], [6.312, 4.393, 1.21], [4.105, 0.165, 4.931], [4.075, 1.372, 7.272], [6.401, 2.923, 7.388], [6.287, 4.409, 5.031], [4.314, 5.635, 1.067], [4.078, 7.336, 3.033], [6.407, 8.849, 2.956], [6.285, 10.624, 1.124], [4.105, 5.839, 5.163], [4.088, 7.311, 7.32], [6.228, 9.068, 7.403], [6.283, 10.572, 5.104]]}}, "superlattice_before_relaxing": {"cell_A": [[8.323, 0.0, 0.0], [0.0, 11.77, 0.0], [0.0, 0.0, 33.097]], "symbols": ["In", "As", "Al", "As", "Al", "As", "In", "As", "In", "As", "In", "As", "In", "As", "In", "As", "Al", "As", "Ga", "As", "Al", "As", "Ga", "As", "In", "As", "Ga", "As", "Al", "As", "In", "As", "In", "As", "Al", "As", "Al", "As", "In", "As", "In", "As", "In", "As", "In", "As", "In", "As", "Al", "As", "Ga", "As", "Al", "As", "Ga", "As", "In", "As", "Ga", "As", "Al", "As", "In", "As", "Zn", "S", "Zn", "Te", "Zn", "S", "Zn", "Te", "Zn", "S", "Zn", "S", "Zn", "Te", "Zn", "Te", "Zn", "S", "Zn", "S", "Zn", "Te", "Cd", "Te", "Zn", "Te", "Cd", "S", "Zn", "Te", "Cd", "Te", "Zn", "S", "Zn", "Te", "Zn", "S", "Zn", "Te", "Zn", "S", "Zn", "S", "Zn", "Te", "Zn", "Te", "Zn", "S", "Zn", "S", "Zn", "Te", "Cd", "Te", "Zn", "Te", "Cd", "S", "Zn", "Te", "Cd", "Te"], "positions_A": [[8.285, 0.049, 1.073], [0.001, 1.58, 3.217], [2.112, 2.899, 3.137], [2.078, 4.301, 1.14], [8.286, 0.056, 5.142], [8.217, 1.468, 7.143], [2.116, 2.888, 7.21], [2.189, 4.415, 5.062], [8.284, 5.83, 1.074], [8.218, 7.474, 3.109], [2.116, 8.883, 3.143], [2.189, 10.42, 1.033], [8.288, 5.83, 5.142], [0.005, 7.359, 7.25], [2.121, 8.879, 7.209], [2.079, 10.535, 5.177], [4.198, 0.043, 1.071], [4.158, 1.47, 3.109], [6.208, 2.885, 3.136], [6.239, 4.194, 1.031], [4.193, 0.049, 5.144], [4.271, 1.357, 7.248], [6.208, 2.875, 7.212], [6.135, 4.306, 5.175], [4.196, 5.83, 1.071], [4.27, 7.358, 3.217], [6.207, 8.879, 3.143], [6.132, 10.302, 1.141], [4.196, 5.831, 5.145], [4.165, 7.242, 7.142], [6.208, 8.875, 7.214], [6.239, 10.416, 5.072], [8.285, 0.049, 9.356], [0.001, 1.58, 11.5], [2.112, 2.899, 11.42], [2.078, 4.301, 9.423], [8.286, 0.056, 13.425], [8.217, 1.468, 15.426], [2.116, 2.888, 15.493], [2.189, 4.415, 13.346], [8.284, 5.83, 9.357], [8.218, 7.474, 11.392], [2.116, 8.883, 11.426], [2.189, 10.42, 9.316], [8.288, 5.83, 13.425], [0.005, 7.359, 15.533], [2.121, 8.879, 15.492], [2.079, 10.535, 13.46], [4.198, 0.043, 9.355], [4.158, 1.47, 11.392], [6.208, 2.885, 11.419], [6.239, 4.194, 9.315], [4.193, 0.049, 13.428], [4.271, 1.357, 15.531], [6.208, 2.875, 15.495], [6.135, 4.306, 13.458], [4.196, 5.83, 9.354], [4.27, 7.358, 11.5], [6.207, 8.879, 11.426], [6.132, 10.302, 9.424], [4.196, 5.831, 13.428], [4.165, 7.242, 15.425], [6.208, 8.875, 15.497], [6.239, 10.416, 13.355], [0.036, 0.045, 17.634], [8.322, 1.45, 19.591], [2.073, 2.639, 19.626], [2.043, 4.298, 17.644], [0.061, 0.295, 21.704], [0.08, 1.333, 23.868], [1.884, 2.783, 23.834], [2.016, 4.267, 21.689], [8.226, 5.815, 17.786], [0.111, 7.324, 19.58], [1.924, 8.851, 19.469], [2.028, 10.388, 17.669], [0.048, 6.013, 21.532], [0.047, 7.312, 23.86], [2.054, 9.005, 24.006], [2.037, 10.337, 21.675], [4.124, 11.672, 17.758], [4.167, 1.462, 19.556], [6.268, 2.764, 19.527], [6.312, 4.393, 17.776], [4.105, 0.165, 21.497], [4.075, 1.372, 23.838], [6.401, 2.923, 23.955], [6.287, 4.409, 21.598], [4.314, 5.635, 17.633], [4.078, 7.336, 19.6], [6.407, 8.849, 19.522], [6.285, 10.624, 17.69], [4.105, 5.839, 21.73], [4.088, 7.311, 23.886], [6.228, 9.068, 23.969], [6.283, 10.572, 21.671], [0.036, 0.045, 25.9], [8.322, 1.45, 27.857], [2.073, 2.639, 27.891], [2.043, 4.298, 25.91], [0.061, 0.295, 29.969], [0.08, 1.333, 32.133], [1.884, 2.783, 32.099], [2.016, 4.267, 29.955], [8.226, 5.815, 26.051], [0.111, 7.324, 27.846], [1.924, 8.851, 27.734], [2.028, 10.388, 25.934], [0.048, 6.013, 29.797], [0.047, 7.312, 32.126], [2.054, 9.005, 32.271], [2.037, 10.337, 29.94], [4.124, 11.672, 26.023], [4.167, 1.462, 27.821], [6.268, 2.764, 27.792], [6.312, 4.393, 26.042], [4.105, 0.165, 29.763], [4.075, 1.372, 32.104], [6.401, 2.923, 32.22], [6.287, 4.409, 29.863], [4.314, 5.635, 25.899], [4.078, 7.336, 27.865], [6.407, 8.849, 27.788], [6.285, 10.624, 25.955], [4.105, 5.839, 29.995], [4.088, 7.311, 32.152], [6.228, 9.068, 32.235], [6.283, 10.572, 29.936]]}, "superlattice_after_relaxing": {"cell_A": [[8.323, 0.0, 0.0], [0.0, 11.77, 0.0], [0.0, 0.0, 33.097]], "symbols": ["In", "As", "Al", "As", "Al", "As", "In", "As", "In", "As", "In", "As", "In", "As", "In", "As", "Al", "As", "Ga", "As", "Al", "As", "Ga", "As", "In", "As", "Ga", "As", "Al", "As", "In", "As", "In", "As", "Al", "As", "Al", "As", "In", "As", "In", "As", "In", "As", "In", "As", "In", "As", "Al", "As", "Ga", "As", "Al", "As", "Ga", "As", "In", "As", "Ga", "As", "Al", "As", "In", "As", "Zn", "S", "Zn", "Te", "Zn", "S", "Zn", "Te", "Zn", "S", "Zn", "S", "Zn", "Te", "Zn", "Te", "Zn", "S", "Zn", "S", "Zn", "Te", "Cd", "Te", "Zn", "Te", "Cd", "S", "Zn", "Te", "Cd", "Te", "Zn", "S", "Zn", "Te", "Zn", "S", "Zn", "Te", "Zn", "S", "Zn", "S", "Zn", "Te", "Zn", "Te", "Zn", "S", "Zn", "S", "Zn", "Te", "Cd", "Te", "Zn", "Te", "Cd", "S", "Zn", "Te", "Cd", "Te"], "positions_A": [[8.35, 0.059, 1.137], [-0.003, 1.611, 3.281], [2.089, 2.943, 3.221], [2.034, 4.231, 1.164], [8.275, 0.088, 5.214], [8.208, 1.504, 7.216], [2.103, 2.927, 7.259], [2.178, 4.473, 5.129], [8.32, 5.836, 1.24], [8.217, 7.548, 3.198], [2.104, 8.95, 3.192], [2.18, 10.355, 0.989], [8.27, 5.876, 5.224], [-0.008, 7.398, 7.341], [2.109, 8.921, 7.294], [2.07, 10.576, 5.254], [4.14, 0.01, 1.23], [4.13, 1.511, 3.21], [6.201, 2.921, 3.281], [6.252, 4.287, 1.267], [4.181, 0.091, 5.238], [4.258, 1.401, 7.334], [6.2, 2.914, 7.328], [6.119, 4.345, 5.306], [4.131, 5.766, 1.283], [4.253, 7.426, 3.317], [6.204, 8.951, 3.223], [6.147, 10.411, 1.261], [4.187, 5.886, 5.241], [4.155, 7.288, 7.237], [6.2, 8.916, 7.303], [6.225, 10.455, 5.172], [8.282, 0.092, 9.44], [0.004, 1.613, 11.597], [2.098, 2.957, 11.462], [2.064, 4.337, 9.464], [8.274, 0.087, 13.531], [8.197, 1.397, 15.592], [2.08, 2.778, 15.329], [2.174, 4.498, 13.359], [8.276, 5.873, 9.455], [8.213, 7.514, 11.496], [2.11, 8.927, 11.541], [2.18, 10.454, 9.417], [8.274, 5.911, 13.568], [-0.047, 7.349, 15.758], [2.088, 8.843, 15.629], [2.074, 10.551, 13.616], [4.181, 0.086, 9.434], [4.139, 1.513, 11.465], [6.205, 2.917, 11.515], [6.233, 4.233, 9.423], [4.189, 0.09, 13.495], [4.267, 1.367, 15.584], [6.225, 2.87, 15.52], [6.133, 4.359, 13.543], [4.182, 5.862, 9.437], [4.263, 7.397, 11.57], [6.201, 8.913, 11.479], [6.122, 10.354, 9.498], [4.193, 5.907, 13.522], [4.191, 7.256, 15.566], [6.217, 8.911, 15.49], [6.23, 10.46, 13.385], [-0.024, 0.003, 17.612], [8.313, 1.422, 19.549], [2.076, 2.605, 19.529], [2.076, 4.367, 17.614], [0.075, 0.274, 21.644], [0.086, 1.302, 23.801], [1.899, 2.743, 23.775], [2.022, 4.214, 21.619], [8.18, 5.823, 17.632], [0.117, 7.266, 19.517], [1.933, 8.801, 19.443], [2.04, 10.406, 17.696], [0.075, 5.978, 21.462], [0.051, 7.276, 23.775], [2.064, 8.96, 23.93], [2.046, 10.304, 21.62], [4.143, 11.734, 17.601], [4.175, 1.434, 19.471], [6.261, 2.742, 19.387], [6.277, 4.263, 17.507], [4.118, 0.122, 21.406], [4.087, 1.333, 23.752], [6.406, 2.895, 23.82], [6.296, 4.385, 21.455], [4.362, 5.71, 17.436], [4.092, 7.286, 19.509], [6.416, 8.791, 19.451], [6.237, 10.473, 17.532], [4.101, 5.792, 21.636], [4.092, 7.262, 23.798], [6.224, 9.03, 23.878], [6.3, 10.54, 21.576], [0.038, -0.005, 25.824], [8.327, 1.417, 27.756], [2.091, 2.588, 27.84], [2.056, 4.258, 25.86], [0.082, 0.289, 29.867], [0.131, 1.402, 31.997], [1.928, 2.902, 32.248], [2.031, 4.187, 29.937], [8.228, 5.769, 25.943], [0.113, 7.288, 27.733], [1.934, 8.8, 27.62], [2.039, 10.35, 25.839], [0.087, 5.934, 29.645], [0.091, 7.31, 31.908], [2.105, 8.996, 32.087], [2.047, 10.326, 29.788], [4.135, 11.649, 25.945], [4.188, 1.422, 27.754], [6.275, 2.739, 27.679], [6.314, 4.352, 25.923], [4.131, 0.114, 29.693], [4.08, 1.384, 32.053], [6.415, 2.931, 32.174], [6.319, 4.346, 29.759], [4.321, 5.605, 25.826], [4.093, 7.294, 27.804], [6.412, 8.834, 27.75], [6.287, 10.573, 25.88], [4.123, 5.721, 29.889], [4.079, 7.26, 31.998], [6.228, 8.995, 32.228], [6.311, 10.541, 29.924]]}, "run_times": ["r²SCAN+rVV10 relaxation of a strained layer in VASP, 2 runs (32 atoms): 1,033 to 6,563 s each on 16 vCPUs (AMD EPYC).", "r²SCAN and HSE06 levels of a strained layer in VASP, 2 runs (32 atoms): 2,304 to 4,150 s each on 16 vCPUs (AMD EPYC).", "r²SCAN levels of a strained layer, without and with spin–orbit coupling, in VASP, 2 runs (32 atoms): 679 to 970 s each on 16 vCPUs (AMD EPYC).", "r²SCAN relaxation of the superlattice in VASP, 2 runs (128 atoms): 2,429 to 4,289 s each on 60 vCPUs (AMD EPYC)."]}